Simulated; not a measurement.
{"formula": "BaSb2B2O7", "space_group": "R32", "property": "band gap", "method": {"name": "HSE06, without phonons or spin–orbit coupling, but for the values that name the coupling", "program": "dft", "known_error": "In our tests on 31 oxides and halides of Zn, Cd, Ga, In, Ge, Sn or Sb, HSE06's gap was nearly always narrower than the measured one, by 0.55 eV on average."}, "notes": ["HSE06's band edges were sought on its k-mesh, at points where the ground state's bands lie at or near their edges, and where its own levels pointed to a narrower gap. So a place that symmetry doesn't fix is usually taken from those bands, and is only rough.", "The change that spin–orbit coupling makes to the gap is from HSE06 made self-consistent with it.", "Coordinates of k are in the reciprocal axes of the conventional cell."], "values": {"band_gap_eV": 3.59, "gap_type": "indirect", "valence_top_at": "Γ", "conduction_bottom_at": "near k = (0.34, 0.34, 0)", "least_direct_gap_eV": 4.14, "least_direct_gap_at": "near k = (0, 0, 0.2)", "band_gap_with_spin_orbit_eV": 3.58, "least_direct_gap_with_spin_orbit_eV": 4.02}, "structure": {"cell": {"a": 5.102, "c": 22.035}, "sites": [["Ba", "3a", 0, 0, 0], ["Sb", "6c", 0, 0, 0.209], ["B", "6c", 0, 0, 0.4337], ["O", "3b", 0, 0, 0.5], ["O", "18f", 0.0282, 0.5672, 0.0749]], "relaxed_in": "r²SCAN", "starting_structure": "a calculated one, made by putting other elements into a structure from the Materials Project or the Crystallography Open Database and relaxing it with the learned potential PET-OMat"}, "ground_state": {"method": "r²SCAN", "program": "dft", "energy_above_hull_meV_per_atom": 8, "band_gap_eV": 2.96, "band_gap_with_spin_orbit_eV": 2.95, "magnetic_order": "none"}, "run_times": {"this_property": ["HSE06 single point with band energies, 2 runs (12 atoms): 8 s (25 k-points, bands at 2 k-points) and 26 s (64 k-points, bands at 5 k-points) on 16 vCPUs.", "HSE06+SOC single point with band energies (12 atoms, 25 k-points, bands at 2 k-points): 94 s on 16 vCPUs (Intel Xeon).", "Together these used 34 vCPU-minutes."]}}